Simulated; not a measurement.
{"formula": "Ba2ZnBi5", "space_group": "I4mm", "property": "Bader charges", "method": {"name": "r²SCAN+rVV10, with Bader's analysis of the density", "program": "our DFT code", "known_error": "In our tests on over 100 crystals, our DFT code's and VASP's mean charges of an element differed by 0.01 e in the median, and by about 0.3 e at most, in perchlorates, where our DFT code's match a calculation with all the electrons."}, "notes": ["Sites are numbered by element in the order of the structure's list, and are given only where an element's atoms differ by 0.05 e or more.", "A Bader charge is not an oxidation state: in a salt it's usually smaller, and in an alloy it also counts how the atoms share the space.", "Our own script averages the atoms' charges, and gives any maximum of the density on a bond between two like atoms of a non-metal or metalloid to those atoms.", "Electrons between the atoms, as in an electride, count as an atom's unless the density has a maximum there.", "The values leave out spin–orbit coupling."], "structure": {"cell": {"a": 7.257, "c": 10.366}, "sites": [["Ba", "4b", 0, 0.5, 0], ["Zn", "2a", 0, 0, 0.1728], ["Bi", "2a", 0, 0, 0.4849], ["Bi", "8c", 0.2336, 0.2336, 0.749]], "relaxed_in": "r²SCAN+rVV10", "starting_structure": "a calculated one from the Alexandria database"}, "values": {"mean_charges_e": {"Ba": 1.23, "Zn": 0.0, "Bi": -0.49}, "charges_of_unlike_sites_e": {"Bi1": -0.41, "Bi2": -0.51}, "mean_basin_volumes_Å3": {"Ba": 28.5, "Zn": 24.2, "Bi": 38.3}}, "ground_state": {"method": "r²SCAN+rVV10", "program": "our DFT code", "energy_above_hull_meV_per_atom": 118, "magnetic_order": "none"}, "notes_on_the_results": {"notes": ["The remaining notes are on the crystal's structure and ground state.", "Spin–orbit coupling takes the ground state's density of states at the Fermi level from 0.43 to 0.58 per eV per atom."]}, "run_times": {"this_property": ["Our DFT code, r²SCAN+rVV10 single point with Bader charges (8 atoms, 7×7×7 k-mesh): 36 s on 4 vCPUs (AMD EPYC)."]}}